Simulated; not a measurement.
{"formula": "InSnTe", "space_group": "R-3m", "property": "refractive index and optical absorption", "method": {"name": "r²SCAN+rVV10 by independent particles, moved to HSE06's gap, without excitons, local fields, phonons or spin–orbit coupling", "program": "dft"}, "notes": ["Coordinates of k are in the reciprocal axes of the conventional cell."], "caution": "Some of these results are doubtful; see the notes after them.", "structure": {"cell": {"a": 4.45, "c": 37.613}, "sites": [["In", "6c", 0, 0, 0.2454], ["Sn", "6c", 0, 0, 0.3197], ["Te", "6c", 0, 0, 0.1224]], "relaxed_in": "r²SCAN+rVV10", "starting_structure": "a calculated one, made by putting other elements into a structure from the Materials Project or the Crystallography Open Database and relaxing it with the learned potential PET-OMat"}, "values": {"refractive_index_at_589_nm": null, "onset_of_direct_absorption_at_1_per_μm_eV": null}, "ground_state": {"method": "r²SCAN+rVV10", "program": "dft", "energy_above_hull_meV_per_atom": 16, "magnetic_order": "none"}, "notes_on_the_results": {"notes": ["The unshifted direct gap is under 0.15 eV. The dipoles grow as one over that gap, and a shift doesn't shrink them, so the absorption near the edge can be far too high. So none of the figures in these notes is given as a value.", "Optical spectrum by independent particles, in the DFT code with r²SCAN+rVV10, without excitons, local fields, phonons or spin–orbit coupling. Every transition is moved up by 0.25 eV, which makes the least direct gap 0.33 eV, as in HSE06. That is also its band gap.", "The transition across r²SCAN+rVV10's least direct gap, at the zone-boundary point k = (0, 0, 1.5), is allowed: its Kane energy 2|p|²/m is 3.21 eV, as a mean over polarisations (0.00 across c and 9.6 along c).", "Averaged over polarisations, absorption reaches 1 per μm (10⁴ cm⁻¹) at 0.37 eV, which is 0.03 eV above the band gap of 0.33 eV, and 10 per μm at 2.00 eV. At 589 nm (2.10 eV) it is 21 per μm.", "Some polarisation reaches 1 per μm at 0.33 eV, and at 0.93 eV all of them do, a spread of 0.60 eV. By axis, it is first reached at 0.93 eV across c and 0.33 eV along c.", "Up to 7 eV, the mean ε₂ has peaks of 1.9 at 0.5 eV, 11 at 2.3 eV, 18 at 3.8 eV and 15 at 4.5 eV.", "With the ions held, the mean permittivity is 12.52 in the static limit, for a long-wave index of 3.54 and a birefringence of 0.569. At 589 nm the mean refractive index is 4.43 (4.05 across c and 5.14 along c), with a birefringence of 1.090. That photon's energy lies above the direct gap, so the index there is the real part of a complex one, and can change fast with the wavelength. The mean index doesn't rise from 656 nm to 486, where it is 4.03 and 3.50, so it has no Abbe number.", "Sunlight (AM1.5G) offers 68.3 mA/cm² above the band gap of 0.33 eV, of which a film 500 nm thick on a mirror, with no reflection at its front, absorbs 63.1. With only the radiative loss of a perfect absorber with that gap, the film's efficiency would be 5.9%.", "The shift exceeds the gap that it corrects, so the strength of the absorption near the edge is uncertain. Local fields would lower the index and the absorption most for light polarised perpendicular to its layers. If p, d or f levels of Te form a band edge, spin–orbit coupling mixes them, which can shrink the spread between polarisations.", "The remaining notes are on the crystal's structure and ground state.", "In r²SCAN+rVV10, a gap as narrow as this crystal's is often half the real one, or less."], "on_the_method": {"known_error": "Our tests don't cover a spectrum that fails its checks."}}, "run_times": {"this_property": ["HSE06 single point with band energies, 3 runs (6 atoms, 100 k-points): from 18 s (bands at 2 k-points) to 30 s (bands at 3 k-points) on 16 vCPUs (AMD EPYC), summing to 66 s.", "r²SCAN+rVV10 single point with independent-particle optics, 2 runs (6 atoms, 169 k-points): 37 s (1 k-point for the optics, 9 empty bands) and 5.9 min (38 empty bands) on 4 vCPUs (AMD EPYC).", "Together these used 44 vCPU-minutes."]}}